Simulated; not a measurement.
{"formula": "Sr2GdCu2RuO8", "space_group": "P4/mbm", "property": "Bader charges", "method": {"name": "r²SCAN+U (U = 3 eV on Cu), with Bader's analysis of the density", "program": "our DFT code", "known_error": "In our tests on over 100 crystals, our DFT code's and VASP's mean charges of an element differed by 0.01 e in the median, and by about 0.3 e at most, in perchlorates, where our DFT code's match a calculation with all the electrons."}, "notes": ["Sites are numbered by element in the order of the structure's list, and are given only where an element's atoms differ by 0.05 e or more.", "A Bader charge is not an oxidation state: in a salt it's usually smaller, and in an alloy it also counts how the atoms share the space.", "Our own script averages the atoms' charges, and gives any maximum of the density on a bond between two like atoms of a non-metal or metalloid to those atoms.", "Electrons between the atoms, as in an electride, count as an atom's unless the density has a maximum there.", "The remaining notes are on the crystal's structure and ground state.", "r²SCAN+U can choose the wrong magnetic order, or give one to a crystal that really has none."], "caution": "The crystal's structure or ground state is in some doubt; see the notes after the results.", "values": {"mean_charges_e": {"Sr": 1.64, "Gd": 2.14, "Cu": 1.12, "Ru": 2.1, "O": -1.22}, "charges_of_unlike_sites_e": {"O1": -1.21, "O2": -1.09, "O3": -1.29}, "mean_basin_volumes_Å3": {"Sr": 16.1, "Gd": 13.5, "Cu": 9.3, "Ru": 9.8, "O": 12.0}}, "structure": {"cell": {"a": 5.419, "c": 11.597}, "sites": [["Sr", "4f", 0, 0.5, 0.1945], ["Gd", "2c", 0, 0.5, 0.5], ["Cu", "4e", 0, 0, 0.3578], ["Ru", "2a", 0, 0, 0], ["O", "4e", 0, 0, 0.1662], ["O", "4g", 0.1902, 0.6902, 0], ["O", "8k", 0.2507, 0.7507, 0.3723]], "relaxed_in": "r²SCAN+U (U = 3 eV on Cu)", "starting_structure": "a calculated one from the Materials Project"}, "ground_state": {"method": "r²SCAN+U", "program": "our DFT code", "energy_above_hull_meV_per_atom": 15, "magnetic_order": "antiferromagnetic", "kind_of_order_is_decided_in_this_method": false}, "notes_on_the_results": {"notes": ["The remaining notes are on the crystal's structure and ground state.", "Learned potentials relaxed some other structures of this formula and put them higher, and DFT didn't calculate them, so one may still be lower.", "The magnetic order is undecided, since the lowest states are too close to rank with confidence.", "The crystal comes out as a metal with its U, which suits insulators: a U favours moments, and an order of charges or orbitals that would open a gap can be missed.", "The ground state leaves out spin–orbit coupling, which is strong on Ru, and can change or remove the moments, and with them the order and any gap."]}, "run_times": {"this_property": ["Our DFT code, r²SCAN+U single point with Bader charges (28 atoms, 392 k-points, spin-polarised): 7.2 min on 16 vCPUs (AMD EPYC)."]}}